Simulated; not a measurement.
{"formula": "Sr2CaWO6", "space_group": "P2_1/c", "property": "point defect", "of": {"defect": "N on O's site", "site": ["O", "4e", 0.2691, 0.7325, 0.4524]}, "method": {"name": "HSE06 supercell at one k-point, with the atoms held where r²SCAN left them after a search in PBEsol, and corrected for its size", "program": "VASP 6.6.1, with our DFT code for the band gap and the permittivities, and pydefect 0.10.1 for the correction"}, "notes": ["Only the nearest neighbours are listed, so longer bonds may be left out.", "The remaining notes are on the crystal's structure and ground state.", "In a wide-gap oxide of Ti, V, Nb, Ta, Mo or W, the gap in r²SCAN is typically 0 to 15% below the measured edge of absorption, by our tests."], "caution": "Some of these results are doubtful; see the notes after them.", "values": {"host_band_gap_eV": 4.63, "stable_charges": [3, 2, 1, -1], "transition_levels": [{"charges": "+3/+2", "above_valence_band_eV": 0.94, "below_conduction_band_eV": 3.68}, {"charges": "+2/+1", "above_valence_band_eV": 2.03, "below_conduction_band_eV": 2.6}, {"charges": "+1/-1", "above_valence_band_eV": 2.06, "below_conduction_band_eV": 2.56}]}, "structure": {"cell": {"a": 5.759, "b": 5.876, "c": 10.026, "beta": 125.22}, "sites": [["Sr", "4e", 0.2391, 0.0426, 0.7485], ["Ca", "2a", 0, 0, 0], ["W", "2d", 0.5, 0, 0.5], ["O", "4e", 0.1918, 0.1874, 0.4602], ["O", "4e", 0.2691, 0.7325, 0.4524], ["O", "4e", 0.3557, 0.0271, 0.2733]], "relaxed_in": "r²SCAN", "starting_structure": "a measured one from the Crystallography Open Database"}, "ground_state": {"method": "r²SCAN", "program": "our DFT code", "energy_above_hull_meV_per_atom": 0, "magnetic_order": "none"}, "notes_on_the_results": {"notes": ["Charges from +3 to −1 were calculated, in a supercell of 80 atoms whose images lie 11.5 Å apart. There, at one mean-value k-point, away from Γ, VASP relaxed 17 defect structures with PBEsol, and then, with r²SCAN, the best at each charge that the defect held. A relaxation stops, often at its first step in the second functional, once it is predicted to gain under 4 meV more in the first or 8 meV in the second, and that gain is counted. One that runs out of steps may have up to 50 meV left. The size correction (after Kumagai and Oba) uses a static permittivity of 19 to 21 by axis. Of three sites it is on the one that is lowest at a charge of −1, by 0.01 and 0.05 eV in PBEsol. Its other charges were started only there, and on another site its levels may differ.", "VASP then ran HSE06 on five of the defect's structures and on the perfect cell, with the atoms held. Those are the states that were stable in r²SCAN or might become so, and the hybrid hasn't tested any other charge. The valence-band top is the perfect cell's highest level, moved by r²SCAN's step from its k-point to the true top, and the gap of 4.6 eV is HSE06's by our DFT code. These values leave out spin–orbit coupling, which narrows the ground state's gap by 0.04 eV.", "As the Fermi level rises through the gap, the defect's charge goes from +3 to +2, then +1, then −1. (+3/+2) lies 0.94 eV above the valence-band top and 3.68 eV below the conduction-band bottom. (+2/+1) lies 2.03 eV above the valence-band top and 2.60 eV below the conduction-band bottom. (+1/−1) lies 2.06 eV above the valence-band top and 2.56 eV below the conduction-band bottom. It takes more than one electron at once (negative U), and there the charge 0 lies 0.14 eV higher.", "Counting from the valence-band top, the study from r²SCAN's energies, in the same gap, has (+3/+2) at 0.78 eV; (+2/0) at 1.96 eV; (0/−1) at 1.96 eV.", "At a charge of −1, it has 1 W at 1.81 Å, 1 Ca at 2.34 Å and 1 Sr at 2.57 Å, where O had 1 W at 1.93 Å, 1 Ca at 2.31 Å and 1 Sr at 2.53 Å. At a charge of +1, it has 1 O at 1.53 Å, 1 W at 1.93 Å and 1 Ca at 2.45 Å, where O had 1 W at 1.93 Å, 1 Ca at 2.31 Å and 1 Sr at 2.53 Å (of which 1 Sr is now 3.17 Å away), and lies 0.7 Å off the site. At a charge of +2, with one unpaired electron and 62% of the atoms' spin on one N, it has 1 O at 1.37 Å and 1 W at 2.05 Å, where O had 1 W at 1.93 Å, 1 Ca at 2.31 Å and 1 Sr at 2.53 Å (of which 1 Sr is now 3.46 Å away and 1 Ca is now 2.54 Å away), and lies 0.9 Å off the site. At a charge of +3, it has 2 O at 1.41 to 1.53 Å and 1 W at 2.00 Å, where O had 1 W at 1.93 Å, 1 Ca at 2.31 Å and 1 Sr at 2.53 Å (of which 1 Sr is now 3.31 Å away and 1 Ca is now 2.68 Å away), and lies 1.0 Å off the site, and one O atom has moved 0.9 Å towards the defect's site.", "At a charge of −1, HSE06 leaves a force of 0.8 eV/Å, net of any in the perfect cell, on an atom, so that state might gain up to some tenths of an eV by relaxing.", "In the study in r²SCAN, the last hole at a charge of +3 is bound hardly more deeply, if at all, than one that traps itself in the perfect crystal, which gains 0.88 eV with its self-interaction avoided. So it may belong or pass to the host, and that charge may not be stable. In such a compound of W, HSE06's gap may be too wide as well as too narrow, and the levels' depths err with it."], "on_the_method": {"known_error": "Only two deep acceptors' levels were checked, which were 0.06 and 0.13 eV deeper than measured."}}, "run_times": {"this_property": ["Our DFT code, r²SCAN single point (20 atoms, 36 k-points): 10 s on 4 vCPUs (Intel Xeon).", "Our DFT code, HSE06 single point with band energies (20 atoms, 24 k-points, bands at 5 k-points): 2.0 min on 16 vCPUs (AMD EPYC).", "Our DFT code, r²SCAN single point with band energies (20 atoms, 64 k-points, bands at 4 k-points): 17 s on 4 vCPUs (AMD EPYC).", "Our DFT code, r²SCAN DFPT Γ-point phonons, permittivity and Born charges with their ground state (20 atoms, 36 k-points, further k-points of its own for the field's response): 57 s on 16 vCPUs (AMD EPYC).", "pydefect, finite-size charge corrections, 22 runs: 2 to 3 s each on 4 vCPUs (AMD EPYC), summing to 60 s.", "Its runs, timed or not, include those on the perfect crystal, and the semilocal search for the defect's structures."]}}